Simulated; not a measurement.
{"formula": "Na2AgPaBr8", "space_group": "P2/m", "property": "refractive index and optical absorption", "method": {"name": "r²SCAN+rVV10 by independent particles, moved to HSE06's gap, without excitons, local fields, phonons or spin–orbit coupling", "program": "dft", "known_error": "In our tests on 54 crystals with direct gaps over 1.2 eV, it missed the refractive index measured below the gap by 3% on average, while Abbe numbers were about a quarter too high, and absorption near the edge was often only half the measured."}, "notes": ["The onsets share the error of HSE06's gap. In our three tests on gaps that end in an empty f level, HSE06 without spin–orbit coupling lay 0 to 1.1 eV above the measured optical gap.", "Coordinates of k are in the reciprocal axes of the conventional cell.", "The remaining notes are on the crystal's structure and ground state.", "Few compounds of Pa have been made, so a missing competing phase is likelier than usual.", "Where empty 5f levels set the gap, that in r²SCAN+rVV10 can be far narrower than a hybrid functional's, and we haven't tested it against measurement.", "With spin–orbit coupling a gap in r²SCAN+rVV10 is usually too narrow, so it needn't be nearer the real one than the gap without."], "caution": "Some of these results are doubtful; see the notes after them.", "values": {"refractive_index_at_long_wavelengths": 1.91, "electronic_permittivity": 3.66, "refractive_index_at_589_nm": 2.04, "refractive_index_at_589_nm_by_polarisation": {"at 37° from a": 1.94, "at 41° from c": 2.0, "along b": 2.18}, "birefringence_at_long_wavelengths": 0.101, "birefringence_at_589_nm": 0.232, "abbe_number": null, "onset_of_direct_absorption_at_1_per_μm_eV": 2.31, "onset_above_band_gap_eV": 0.29, "onset_of_direct_absorption_at_10_per_μm_eV": 3.27, "direct_absorption_at_589_nm_per_μm": 0.046, "efficiency_of_an_ideal_solar_cell_0.5_μm_thick_by_direct_absorption_percent": 13.7}, "structure": {"cell": {"a": 6.398, "b": 8.836, "c": 6.783, "beta": 94.01}, "sites": [["Na", "2i", 0, 0.225, 0], ["Ag", "1g", 0.5, 0, 0.5], ["Pa", "1h", 0.5, 0.5, 0.5], ["Br", "2m", 0.2509, 0, 0.1884], ["Br", "2n", 0.2438, 0.5, 0.1609], ["Br", "4o", 0.2635, 0.282, 0.6532]], "relaxed_in": "r²SCAN+rVV10", "starting_structure": "a calculated one from the Alexandria database"}, "ground_state": {"method": "r²SCAN+rVV10", "program": "dft", "energy_above_hull_meV_per_atom": 56, "magnetic_order": "none"}, "notes_on_the_results": {"notes": ["Every transition is moved up by 1.19 eV, which makes the least direct gap 2.03 eV, as in HSE06. That is also its band gap, to within 0.02 eV.", "The transition across r²SCAN+rVV10's least direct gap, at the zone-boundary point k = (0.5, 0.5, 0), is forbidden or nearly so: its Kane energy 2|p|²/m is under 0.01 eV. No transition at that point up to 3.0 eV higher has a mean Kane energy of 1 eV.", "Some polarisation reaches 1 per μm at 2.30 eV, and each has done so by 2.71 eV. But they don't all reach it at once until 3.11 eV.", "Up to 9 eV, the mean ε₂, smoothed by 0.1 eV, has 5 peaks, of which the lowest in energy and the most prominent are 0.69 at 2.5 eV, 2.0 at 4.0 eV, 1.6 at 4.8 eV and 4.9 at 6.7 eV.", "Light of 589 nm lies above the direct gap, so the index there is the real part of a complex one, which we haven't tested and which can change fast with the wavelength. The mean index rises by 0.0061 from 656 to 486 nm, for an Abbe number of 172.1, which doesn't count, since the crystal absorbs at or near those wavelengths.", "Sunlight (AM1.5G) offers 14.2 mA/cm² above the band gap of 2.02 eV, of which a film 500 nm thick on a mirror, with no reflection at its front, absorbs 8.7. With only the radiative loss of a perfect absorber with that gap, a film's efficiency would be 13.7%. That is as uncertain as the absorption near the edge.", "The shift exceeds the gap that it corrects, so the strength of the absorption near the edge is uncertain. If p, d or f levels of Pa form a band edge, spin–orbit coupling mixes them, which can brighten a weak or forbidden transition, though not one that parity forbids, and can shrink the spread between polarisations. r²SCAN+rVV10 misplaces the f levels of Pa, so the transitions from or to them are unreliable.", "Spin–orbit coupling, which is left out, narrows the least direct gap by 0.18 eV, and may move the onsets by as much. The absorption at 589 nm could then be much stronger."]}, "run_times": {"this_property": ["HSE06 single point with band energies (12 atoms, 45 k-points, bands at 7 k-points): 4.1 min on 16 vCPUs (Intel Xeon).", "r²SCAN+rVV10 single point with independent-particle optics (12 atoms, 96 k-points, 48-point k-mesh for the optics, 132 bands, k·p interpolation between the k-points): 23 s on 16 vCPUs (Intel Xeon).", "r²SCAN+rVV10 single point with independent-particle optics (12 atoms, 96 k-points, 1 k-point for the optics, 32 empty bands): 33 s on 16 vCPUs (Intel Xeon).", "Together these used 80 vCPU-minutes."]}}